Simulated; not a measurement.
{"formula": "La6ZnGe2", "space_group": "Immm", "property": "electric field gradients and quadrupole couplings", "method": {"name": "r²SCAN", "program": "dft", "known_error": "In our tests on 74 crystals, 83 quadrupole couplings of various elements lay typically 10% from the measured ones, and within 25% four times in five, though small ones can be far off."}, "notes": ["The gradients are for atoms at rest. Vzz is the tensor's principal value of largest size. A coupling is the size of eQVzz/h, for the isotope's tabulated quadrupole moment Q (Stone, IAEA, INDC(NDS)-0833, 2021). A site's number counts its element's sites in the structure's order."], "caution": "Some of these results are doubtful; see the notes after them.", "structure": {"cell": {"a": 10.083, "b": 10.479, "c": 10.6}, "sites": [["La", "8l", 0, 0.1933, 0.2586], ["La", "8m", 0.296, 0, 0.3347], ["La", "8n", 0.2642, 0.1687, 0], ["Zn", "2a", 0, 0, 0], ["Zn", "2c", 0.5, 0.5, 0], ["Ge", "4g", 0, 0.3386, 0], ["Ge", "4j", 0.5, 0, 0.1188]], "relaxed_in": "r²SCAN", "starting_structure": "a calculated one from the Alexandria database"}, "values": {"sites": {"La1": {"Vzz_1e21_V_per_m2": 14.7, "asymmetry": 0.89, "Vzz_axis": "along a", "isotope": "139La", "quadrupole_coupling_size_MHz": 73.2, "highest_NQR_line_MHz": 14.4}, "La2": {"Vzz_1e21_V_per_m2": -5.87, "asymmetry": 0.27, "Vzz_axis": "at 28° to its shortest bond (to Ge)", "isotope": "139La", "quadrupole_coupling_size_MHz": 29.3, "highest_NQR_line_MHz": 6.23}, "La3": {"Vzz_1e21_V_per_m2": -14.8, "asymmetry": 0.27, "Vzz_axis": "towards a neighbouring Ge", "isotope": "139La", "quadrupole_coupling_size_MHz": 73.5, "highest_NQR_line_MHz": 15.6}, "Zn1": {"Vzz_1e21_V_per_m2": 2.21, "asymmetry": 0.94, "isotope": "67Zn", "quadrupole_coupling_size_MHz": 6.53, "highest_NQR_line_MHz": 1.75}, "Zn2": {"Vzz_1e21_V_per_m2": 1.88, "asymmetry": 0.64, "isotope": "67Zn", "quadrupole_coupling_size_MHz": 5.56, "highest_NQR_line_MHz": 1.56}, "Ge1": {"Vzz_1e21_V_per_m2": 8.9, "asymmetry": 0.05, "isotope": "73Ge", "quadrupole_coupling_size_MHz": 42.2, "highest_NQR_line_MHz": 7.03}, "Ge2": {"Vzz_1e21_V_per_m2": 7.45, "asymmetry": 0.79, "isotope": "73Ge", "quadrupole_coupling_size_MHz": 35.3, "highest_NQR_line_MHz": 5.57}}}, "ground_state": {"method": "r²SCAN", "program": "dft", "energy_above_hull_meV_per_atom": 67, "magnetic_order": "none"}, "notes_on_the_results": {"notes": ["At Zn1, Zn2, Ge1 and Ge2, a coarser mesh of k-points may change the gradient by up to a quarter, or by 0.04 × 10²¹ V/m² where it is small.", "Where the asymmetry is near 1, Vzz's sign and axis say little."]}, "run_times": {"this_property": ["r²SCAN single point with electric field gradients, 2 runs (18 atoms): 37 s (192 k-points) and 49 s (7×7×7 k-mesh) on 16 vCPUs (Intel Xeon)."]}}